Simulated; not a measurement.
{"formula": "Tl2AlF5", "space_group": "Cmcm", "property": "electronic permittivity and Born charges", "method": {"name": "HSE06 perturbation theory, with the ions held, on the structure from r²SCAN", "program": "dft", "known_error": "In our tests of HSE06 on 19 crystals without moments, the electronic permittivity was typically 2% from the measured one, and at worst 35% too low."}, "notes": ["The indices and the reflectance, at normal incidence, hold well below the gap and above the vibrations, and the polarisability is by Clausius and Mossotti's relation. A single permittivity is a mean over directions, and the single index and the reflectance follow from the mean electronic permittivity. The principal indices are listed lowest first, and the birefringence is their spread.", "Tensors have x along a and y in the plane of a and b, and a Born tensor is that of the atom at its site's listed position, with a row for each direction of the field. An element's sites are numbered in the structure's order.", "The structure's stability wasn't tested in HSE06.", "The values leave out spin–orbit coupling.", "The remaining notes are on the crystal's structure and ground state.", "Without spin–orbit coupling, the gap in r²SCAN of a halide of Tl or Pb is typically about 10% too narrow.", "With spin–orbit coupling a gap in r²SCAN is usually too narrow, so it needn't be nearer the real one than the gap without."], "caution": "Some of these results are doubtful; see the notes after them.", "structure": {"cell": {"a": 8.831, "b": 8.831, "c": 7.456}, "sites": [["Tl", "8g", 0.2494, 0.252, 0.25], ["Al", "4a", 0, 0, 0], ["F", "4c", 0, 0.0042, 0.25], ["F", "8e", 0.203, 0, 0], ["F", "8f", 0, 0.203, 0.5048]], "relaxed_in": "r²SCAN", "starting_structure": "a measured one from the Crystallography Open Database"}, "values": {"electronic_permittivity": 2.55, "refractive_index": 1.6, "principal_refractive_indices": [1.57, 1.57, 1.649], "birefringence": 0.08, "reflectance_below_the_gap": 0.053, "electronic_polarisability_Å3_per_formula_unit": 11.8, "electronic_permittivity_tensor": [[2.46, 0, 0], [0, 2.46, 0], [0, 0, 2.72]], "born_charges_e": [{"site": "Tl", "mean": 1.7, "tensor": [[1.61, 0.54, 0], [0.54, 1.61, 0], [0, 0, 1.89]]}, {"site": "Al", "mean": 2.88, "tensor": [[2.8, 0, 0], [0, 2.8, 0.01], [0, -0.01, 3.04]]}, {"site": "F1", "mean": -1.21, "tensor": [[-0.98, 0, 0], [0, -0.98, 0], [0, 0, -1.67]]}, {"site": "F2", "mean": -1.27, "tensor": [[-1.03, 0, 0], [0, -1.5, 0.02], [0, 0.02, -1.29]]}, {"site": "F3", "mean": -1.27, "tensor": [[-1.5, 0, 0], [0, -1.03, -0.01], [0, -0.01, -1.28]]}]}, "ground_state": {"method": "r²SCAN", "program": "dft", "energy_above_hull_meV_per_atom": 12, "magnetic_order": "none"}, "notes_on_the_results": {"notes": ["Those differ slightly, which adds to the error of any difference between the runs, and can by itself fail a check.", "The field's k-mesh was a little too coarse. So HSE06's response is corrected by two thirds of the change that r²SCAN shows from that mesh to a converged one, since HSE06's electronic permittivity changed by about that share in our tests. Uncorrected, the mean electronic permittivity is 2.53.", "The remaining notes are on the crystal's structure and ground state.", "The crystal's relaxation moved far from the starting structure.", "Its volume ends 6% smaller and its cell's b ends 12% shorter than in the measured structure from which it began, which is beyond the usual error.", "The crystal's structure is within 0.1 Å of space group P4/mmm."]}, "run_times": {"this_property": ["HSE06 single point (16 atoms, 8 k-points): 7 s on 16 vCPUs (AMD EPYC).", "HSE06 DFPT permittivity and Born charges with their ground state (16 atoms, 8 k-points): 6.9 min on 16 vCPUs (Intel Xeon).", "r²SCAN DFPT permittivity and Born charges with their ground state (16 atoms, 8 k-points): 92 s on 4 vCPUs (Intel Xeon).", "r²SCAN DFPT permittivity and Born charges with their ground state (16 atoms, 32 k-points, further k-points of its own for the field's response): 18 s on 16 vCPUs (AMD EPYC).", "Together these used 2.1 vCPU-hours."]}}